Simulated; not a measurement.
{"formula": "CuNbO3", "space_group": "R-3c", "property": "relaxed structure and formation energy", "method": {"name": "r²SCAN", "program": "dft", "known_error": "On oxides and halides in our tests, it missed measured formation enthalpies by 0.07 eV per atom and volumes by 1% on average. Its competing phases and elements may have used any of our builds. Put on one zero, their energies agreed within 0.13 meV per atom in nine of ten, but about one magnetic run in fifty ended in another state."}, "notes": ["A learned potential took the relaxation's first steps, and DFT finished it. No distortion of lower symmetry was looked for, except any that an order of spins or orbitals brings, so the crystal may be unstable against one.", "The hull is built from a list of measured and predicted phases of these elements, in the same method. Most of those were relaxed by a learned potential and then loosely by DFT, which in a few left the potential's cell as it was.", "In our tests the cohesive energies of 22 transition metals missed by 0.4 eV per atom on average, and a compound carries its elements' errors in proportion.", "The formation energy is relative to fcc Cu, bcc Nb and O₂ molecules.", "r²SCAN binds monovalent Cu in oxides too weakly against divalent Cu and the metal, by about 0.1 eV for each Cu atom in our test against measurement. So it makes Cu₂O unstable against CuO and Cu, though the real one is stable.", "r²SCAN puts Cu's and Ag's filled d levels too high, so such a compound's gap is typically 0.8 to 1.5 eV too narrow, and can close."], "caution": "Some of these results are doubtful; see the notes after them.", "values": {"formation_energy_eV_per_atom": -2.096, "energy_above_hull_meV_per_atom": 81, "cohesive_energy_eV_per_atom": 5.87, "band_gap_eV": 0.43, "gap_is_direct": false, "least_direct_gap_eV": 0.47, "density_g_per_cm3": 6.16, "volume_Å3_per_atom": 11.02, "magnetic_order": "none", "dimensions_of_bonding": 3, "is_polar": false, "nearest_neighbours_Å": {"Cu–O": 1.97, "Nb–O": 2.01}, "neighbours": {"Cu": "3 O at 1.97 Å [CuO₃ trigonal plane]", "Nb": "6 O at 2.01 Å [NbO₆ octahedron]", "O": "1 Cu at 1.97 Å and 2 Nb at 2.01 Å"}, "shortest_distances_of_other_pairs_Å": {"Cu–Nb": 3.22, "Cu–Cu": 3.82, "Nb–Nb": 3.82}, "lowest_mixture_of_other_formulas": [{"formula": "Nb2O5", "space_group": "C2/c", "share_of_atoms": 0.7, "formation_energy_eV_per_atom": -2.889, "structure_is_from": "the Materials Project"}, {"formula": "CuO", "space_group": "C2/c", "share_of_atoms": 0.2, "formation_energy_eV_per_atom": -0.771, "structure_is_from": "the Materials Project"}, {"formula": "Cu", "share_of_atoms": 0.1}], "energy_above_that_mixture_meV_per_atom": 81}, "measured": ["Measured on CuNbO3 (C2/m): band gap 1.89 eV (powder, diffuse reflectance).", "Measured on CuNbO3 (monoclinic, C2/m): band gap 2.0 eV.", "Measured on NbCuO3 (C2/m): band gap 2.0 eV.", "Measured on CuNbO3 (C2/m): smallest direct gap 2.09 eV (powder, diffuse reflectance).", "Measured on NbCuO3 (C2/m): volume 13.54 Å³/atom (diffraction)."], "structure": {"cell": {"a": 5.179, "c": 14.231}, "sites": [["Cu", "6a", 0, 0, 0.25], ["Nb", "6b", 0, 0, 0], ["O", "18e", 0.3809, 0, 0.25]], "relaxed_in": "r²SCAN", "before_relaxation": {"source": "a calculated one from the Open Quantum Materials Database", "space_group": "R-3c", "cell": {"a": 5.227, "c": 14.152}, "sites": [["Cu", "6a", 0, 0, 0.25], ["Nb", "6b", 0, 0, 0], ["O", "18e", 0.38, 0, 0.25]]}}, "notes_on_the_results": {"notes": ["With a gap as narrow as this crystal's, r²SCAN can put the wrong valley lowest, as it does in Ge.", "Through its 3 O, Cu shares corners with 6 Nb. Through its 6 O, Nb shares corners with 6 Cu and 6 Nb (Nb–O–Nb 144°).", "Another structure of this formula, a measured one (COD 1530352) in space group C2/m, lies 48 meV per atom below the crystal. That structure has a formation energy of −2.144 eV per atom and 13.7 Å³ per atom, and is listed with 20 atoms in its primitive cell. On its own mesh of k-points, that structure's gap is 1.2 eV in r²SCAN.", "No lower state came from starting with parallel or opposed spins.", "The band gap is indirect, from a point near k = (0, 0.45, 0.09) to the zone-boundary point k = (0, 0.5, 1). The least direct gap lies at the zone-boundary point k = (0, 0.5, 1). Here k is in the reciprocal axes of the conventional cell."]}, "run_times": {"relaxation_and_ground_state": ["The learned potential PET-MAD, first guess at the structure, which DFT may not use (10 atoms): 11 s on 4 vCPUs (AMD EPYC).", "r²SCAN single point, 5 runs (10 atoms): from 4 s (100 k-points, light settings) to 18 s (100 k-points, spin-polarised, light settings) on 4 vCPUs, summing to 55 s.", "r²SCAN relaxation (10 atoms, 196 k-points, 5 steps): 17 s on 4 vCPUs (AMD EPYC).", "r²SCAN single point with band energies, 3 runs (10 atoms, 6×6×6 k-mesh): from 9 s (bands at 11 k-points) to 34 s (bands at 164 k-points) on 4 vCPUs, summing to 53 s.", "Together these used 9.1 vCPU-minutes."]}}